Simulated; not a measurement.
{"formula": "NiCoO3", "space_group": "P-1", "property": "refractive index and optical absorption", "method": {"name": "r²SCAN+U by independent particles, moved to HSE06's gap, without excitons, local fields, phonons or spin–orbit coupling", "program": "dft", "known_error": "We have no test on magnets, and in our tests on 54 other crystals with direct gaps over 1.2 eV, it missed the refractive index measured below the gap by 3% on average."}, "notes": ["In a magnet one shift for all transitions is crude, and those within an ion's own shell, which colour many such crystals, are missing.", "The onsets share the error of HSE06's gap. In our tests on 44 magnetic insulators of 3d metals, HSE06 missed the measured gap, mostly an edge of absorption, by 0.7 eV on average, and was usually too wide.", "The remaining notes are on the crystal's structure and ground state.", "In our tests on oxides, the gap in r²SCAN with a U missed measured ones by 0.5 eV on average, and was about as often too wide as too narrow.", "r²SCAN+U can choose the wrong magnetic order, or give one to a crystal that really has none.", "With a U, an order of the d orbitals can distort a crystal far more than it really does."], "caution": "Some of these results are doubtful; see the notes after them.", "structure": {"cell": {"a": 4.832, "b": 4.834, "c": 5.256, "alpha": 116.68, "beta": 90.55, "gamma": 119.34}, "sites": [["Ni", "2i", 0.1451, 0.2887, 0.4329], ["Co", "2i", 0.3362, 0.6853, 0.0255], ["O", "2i", 0.0633, 0.7866, 0.231], ["O", "2i", 0.2759, 0.8204, 0.7637], ["O", "2i", 0.4497, 0.5079, 0.2329]], "relaxed_in": "r²SCAN+U (U = 2.4 eV on Ni and 2.3 eV on Co)", "starting_structure": "a calculated one from the Materials Project"}, "values": {"refractive_index_at_long_wavelengths": 2.98, "electronic_permittivity": 8.9, "refractive_index_at_589_nm": 4.14, "refractive_index_at_589_nm_by_polarisation": {"at 45° from a": 3.47, "at 48° from a": 4.16, "at 21° from c": 4.69}, "birefringence_at_long_wavelengths": 0.343, "birefringence_at_589_nm": 1.217, "abbe_number": null, "onset_of_direct_absorption_at_1_per_μm_eV": 2.09, "onset_above_band_gap_eV": 0.14, "onset_of_direct_absorption_at_10_per_μm_eV": 2.13, "direct_absorption_at_589_nm_per_μm": 6.6, "efficiency_of_an_ideal_solar_cell_0.5_μm_thick_by_direct_absorption_percent": 19.3}, "ground_state": {"method": "r²SCAN+U", "program": "dft", "energy_above_hull_meV_per_atom": 65, "magnetic_order": "antiferromagnetic"}, "notes_on_the_results": {"notes": ["Every transition is moved up by 1.02 eV, which makes the least direct gap 2.09 eV, as in HSE06. The band gap in HSE06 is 1.95 eV, and without phonons nothing is absorbed between the two.", "The transition across r²SCAN+U's least direct gap is weak: its Kane energy 2|p|²/m is 0.16 eV, as a mean over polarisations. No transition at that point up to 3.0 eV higher has a mean Kane energy of 1 eV. But absorption is strong just above that gap, so the transition across the least direct gap doesn't describe the edge.", "The polarisations' onsets lie close together: their spread, from where one reaches 1 per μm to where all do, is 0.06 eV.", "Up to 9 eV, the mean ε₂, smoothed by 0.1 eV, has a peak of 11 at 3.7 eV.", "Light of 589 nm lies above the direct gap, so the index there is the real part of a complex one, which we haven't tested and which can change fast with the wavelength. The mean index rises by 0.0200 from 656 to 486 nm, for an Abbe number of 156.5, which doesn't count, since the crystal absorbs at or near those wavelengths.", "Sunlight (AM1.5G) offers 15.7 mA/cm² above the band gap of 1.95 eV, of which a film 500 nm thick on a mirror, with no reflection at its front, absorbs 12.8 by direct transitions. With only the radiative loss of a perfect absorber with that gap, a film's efficiency would be 19.3%.", "The remaining notes are on the crystal's structure and ground state.", "The crystal's relaxation began in space group R-3 with 10 atoms in the primitive cell, and didn't keep that symmetry.", "Against the structure on which the magnetic orders were first compared, the lowest one's relaxation strains the crystal by up to 1.5% and shifts atoms by up to 0.04 Å."]}, "run_times": {"this_property": ["HSE06 single point with band energies (20 atoms, 48 k-points, bands at 11 k-points, spin-polarised): 78 s on 16 vCPUs (AMD EPYC).", "r²SCAN+U single point with independent-particle optics (20 atoms, 256 k-points, 193 bands, k·p interpolation between the k-points, spin-polarised): 2.5 min on 16 vCPUs (AMD EPYC).", "r²SCAN+U single point with independent-particle optics (20 atoms, 256 k-points, 1 k-point for the optics, 65 empty bands, spin-polarised): 99 s on 16 vCPUs (AMD EPYC).", "Together these used 87 vCPU-minutes."]}}